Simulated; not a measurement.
{"formula": "C24H32FeN8O4", "space_group": "P-1", "property": "refractive index and optical absorption", "method": {"name": "r²SCAN+rVV10 by independent particles, moved to HSE06's gap, without excitons, local fields, phonons or spin–orbit coupling", "program": "dft", "known_error": "We have no test on magnets, and in our tests on 54 other crystals with direct gaps over 1.2 eV, it missed the refractive index measured below the gap by 3% on average."}, "notes": ["The onsets share the error of HSE06's gap. In our tests on 44 magnetic insulators of 3d metals, HSE06 missed the measured gap, mostly an edge of absorption, by 0.7 eV on average, and was usually too wide.", "The remaining notes are on the crystal's structure and ground state.", "Without a U, the gap in r²SCAN+rVV10 of a compound with moments on an open d shell can be several times too narrow.", "r²SCAN+rVV10 can choose the wrong magnetic order, or give one to a crystal that really has none."], "caution": "Some of these results are doubtful; see the notes after them.", "values": {"refractive_index_at_long_wavelengths": 1.7, "electronic_permittivity": 2.9, "refractive_index_at_589_nm": 1.75, "refractive_index_at_589_nm_by_polarisation": {"nearly perpendicular to the ac plane": 1.57, "at 10° from a": 1.81, "at 10° from c": 1.86}, "birefringence_at_long_wavelengths": 0.247, "birefringence_at_589_nm": 0.294, "abbe_number": 19, "onset_of_direct_absorption_at_1_per_μm_eV": 3.7, "onset_above_band_gap_eV": 0.48, "onset_of_direct_absorption_at_10_per_μm_eV": 3.73, "direct_absorption_at_589_nm_per_μm": 0, "efficiency_of_an_ideal_solar_cell_0.5_μm_thick_by_direct_absorption_percent": 0.5}, "structure": {"cell": {"a": 7.291, "b": 8.616, "c": 11.312, "alpha": 78.6, "beta": 89.53, "gamma": 69.92}, "sites": [["N", "2i", 0.1664, 0.593, 0.4731], ["N", "2i", 0.2022, 0.9897, 0.1311], ["N", "2i", 0.2135, 0.99, 0.8779], ["N", "2i", 0.2809, 0.4724, 1.0187], ["H", "2i", 0.0058, 0.3989, 0.6775], ["H", "2i", 0.0565, 0.2047, 0.6309], ["H", "2i", 0.0166, 0.7903, 0.5503], ["H", "2i", 0.1324, 0.6647, 0.8782], ["H", "2i", 0.1557, 0.716, 0.2908], ["H", "2i", 0.2523, 0.3407, 0.1916], ["H", "2i", 0.2485, 0.3425, 0.4516], ["H", "2i", 0.3183, 0.5222, 0.1874], ["H", "2i", 0.283, 0.2507, 0.9679], ["H", "2i", 0.2478, 0.9205, 0.4082], ["H", "2i", 0.2504, 0.9261, 0.6248], ["H", "2i", 0.2989, 0.4128, 0.8477], ["H", "2i", 0.3771, 0.3769, 0.571], ["H", "2i", 0.4293, 0.4364, 0.4179], ["H", "2i", 0.493, 0.3329, 0.1583], ["H", "2i", 0.5052, 0.2922, 0.9508], ["Fe", "1a", 0, 0, 0], ["C", "2i", 0.06, 0.6808, 0.3576], ["C", "2i", 0.1338, 0.6649, 0.57], ["C", "2i", 0.164, 0.6307, 0.9766], ["C", "2i", 0.3393, 0.4137, 0.1469], ["C", "2i", 0.3141, 0.4279, 0.4787], ["C", "2i", 0.3457, 0.3498, 0.9414], ["C", "2i", 0.3397, 0.9863, 0.1852], ["C", "2i", 0.3435, 1.0019, 0.8202], ["C", "2i", 0.3576, 0.9571, 0.4481], ["C", "2i", 0.3583, 0.9613, 0.5698], ["C", "2i", 0.5015, 0.9867, 0.2479], ["C", "2i", 0.4999, 0.9947, 0.3757], ["O", "2i", 0.0969, 0.7334, 0.0434], ["O", "2i", 0.2193, 0.6029, 0.6706]], "relaxed_in": "r²SCAN+rVV10", "starting_structure": "a measured one from the Crystallography Open Database"}, "ground_state": {"method": "r²SCAN+rVV10", "program": "dft", "energy_above_hull_meV_per_atom": 206, "magnetic_order": "antiferromagnetic"}, "notes_on_the_results": {"notes": ["Every transition is moved up by 1.89 eV, which makes the least direct gap 3.23 eV, as in HSE06. That is also its band gap, to within 0.02 eV.", "The transition across r²SCAN+rVV10's least direct gap is forbidden or nearly so: its Kane energy 2|p|²/m is under 0.01 eV. No transition at that point up to 3.0 eV higher has a mean Kane energy of 1 eV.", "Direct absorption that is under 1 per μm, but can still matter in a thick piece, begins at the least direct gap of 3.23 eV.", "Some polarisation reaches 1 per μm at 3.70 eV, and at 4.93 eV all of them do, a spread of 1.23 eV. The first polarisation lies at 35° from c and the last nearly perpendicular to the ac plane, 88° apart. In between, the strongest absorption falls back to 0.00 per μm, at 4.12 eV.", "Up to 10 eV, the mean ε₂, smoothed by 0.1 eV, has 8 peaks, of which the lowest in energy and the most prominent are 2.0 at 3.8 eV, 3.0 at 5.2 eV, 3.5 at 7.3 eV and 1.5 at 9.4 eV.", "The shift exceeds the gap that it corrects, so the strength of the absorption near the edge is uncertain. Where that absorption is strong, the index is uncertain too, even at long wavelengths. In a magnet one shift for all transitions is crude, and those within an ion's own shell, which colour many such crystals, are missing. Local fields would lower the index and the absorption most for light polarised perpendicular to its layers. In our tests on four layered semiconductors, that index less the one within the layers was 0.2 to 0.6 too high, so a large birefringence may be half the real one, and a small one many times too small or of the wrong sign.", "The remaining notes are on the crystal's structure and ground state.", "The crystal's relaxation moved far from the starting structure."]}, "run_times": {"this_property": ["HSE06 single point with band energies (138 atoms, 4 k-points, bands at 6 k-points, spin-polarised): 3.0 min on 32 vCPUs (AMD EPYC).", "r²SCAN+rVV10 single point with independent-particle optics, with its SCF unconverged (138 atoms, 32 k-points, 332 empty bands, spin-polarised): 29 min on 16 vCPUs (AMD EPYC).", "r²SCAN+rVV10 single point with independent-particle optics (138 atoms, 32 k-points, 332 empty bands, k·p interpolation between the k-points, spin-polarised): 99 min on 32 vCPUs (AMD EPYC).", "r²SCAN+rVV10 single point with independent-particle optics (138 atoms, 32 k-points, 1 k-point for the optics, 172 empty bands, spin-polarised): 8.8 min on 16 vCPUs (AMD EPYC).", "Together these used 65 vCPU-hours."]}}